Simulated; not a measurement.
{"formula": "Cu(H2PO2)2", "space_group": "Pbca", "property": "magnetic ground state among collinear orders", "method": {"name": "r²SCAN+rVV10", "program": "dft", "known_error": "On insulators without a U in our tests, it told rightly whether a magnet has a net moment or is an antiferromagnet in 124 of 135, missed measured ordered moments by 0.4 μB on average, and gave an order to 9 of 22 that really have none. Its competing phases and elements may have used any of our builds. Put on one zero, their energies agreed within 0.13 meV per atom in nine of ten, but about one magnetic run in fifty ended in another state."}, "notes": ["The moments are spins alone, and a site's is that within a sphere whose radius is about 0.4 of its atom's shortest bond.", "A label such as O1 counts that element's sites, in the structure's order.", "r²SCAN binds monovalent Cu in oxides too weakly against divalent Cu and the metal, by about 0.1 eV for each Cu atom in our test against measurement. So it makes Cu₂O unstable against CuO and Cu, though the real one is stable.", "Without a U, the gap in r²SCAN+rVV10 of a compound with moments on an open d shell can be several times too narrow."], "caution": "Some of these results are doubtful; see the notes after them.", "values": {"magnetic_order": "antiferromagnetic", "kind_of_order_is_decided_in_this_method": false, "net_moment_μB_per_formula_unit": 0.0, "site_moments_μB": {"Cu": [0.72, -0.72], "O1": [0.05, -0.05], "O2": [0.05, -0.05]}, "list_of_orders": [{"order": "the ground state's order (spins opposed in none of the Cu–Cu pairs at 4.05 Å and all at 7.44 Å)", "energy_meV_per_magnetic_atom": -0.3}, {"order": "spins opposed in none of the Cu–Cu pairs at 4.05 Å and half at 7.44 Å", "energy_meV_per_magnetic_atom": -0.1}, {"order": "parallel spins", "energy_meV_per_magnetic_atom": 0}, {"order": "spins opposed in half of the Cu–Cu pairs at 4.05 Å and half at 7.44 Å", "energy_meV_per_magnetic_atom": 0.8}, {"order": "spins opposed in all of the Cu–Cu pairs at 4.05 Å and all at 7.44 Å", "energy_meV_per_magnetic_atom": 2.3}]}, "structure": {"cell": {"a": 5.242, "b": 6.187, "c": 13.933}, "sites": [["Cu", "4a", 0, 0, 0], ["H", "8c", 0.0135, 0.2224, 0.2828], ["H", "8c", 0.0858, 0.0898, 0.6481], ["P", "8c", 0.0433, 0.1052, 0.3685], ["O", "8c", 0.0988, 0.7149, 0.0493], ["O", "8c", 0.1725, 0.5631, 0.3799]], "relaxed_in": "r²SCAN+rVV10", "starting_structure": "a measured one from the Crystallography Open Database"}, "ground_state": {"method": "r²SCAN+rVV10", "program": "dft", "energy_above_hull_meV_per_atom": 176}, "notes_on_the_results": {"notes": ["By their coarse meshes of k-points, the list's energies can be several meV off.", "Its volume ends 5% smaller than in the measured structure from which it began. The calculation leaves out thermal and zero-point expansion.", "The magnetic order is undecided, since the lowest states are too close to rank with confidence. One of them has a net moment of 1.0 μB per formula unit, and the values are for another. Spins are parallel out to 6.19 Å, and opposed in all of the Cu–Cu pairs at 7.44 Å and in all at 7.62 Å. The spins form alternating (001) layers, 7.0 Å apart.", "This is the lowest state found from 13 collinear starts. The list's distances and energies, per Cu, are from rougher runs with fewer k-points, on the structure relaxed from parallel spins. With the full k-points, and relaxed only where that promised a gain, this state lies 0.2 meV per Cu below parallel spins. Relaxing this order promised next to no gain, so its structure is the one to which the parallel start relaxed. The gap depends on the order: in r²SCAN+rVV10 and on the same k-points, another state, with a net moment of 1.0 μB per formula unit, has a gap that is 0.11 eV narrower. The list leaves out further states, from +0.9 up."]}}